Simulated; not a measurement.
{"formula": "WMoB2", "space_group": "Amm2", "property": "plasma frequency and Fermi velocity", "method": {"name": "r²SCAN", "program": "The DFT code and BoltzTraP2 26.3.1", "known_error": "In our tests on 28 metals, its plasma frequencies missed the measured ones by 13% in the median and were mostly too high, most of all in the magnets Fe and FeSn, at 1.7 and 2.6 times the measured."}, "notes": ["BoltzTraP2 interpolated the bands from 763 irreducible k-points. The sums over the Fermi surface are at 300 K, without spin–orbit coupling. The plasma frequency is Drude's, unscreened. All electrons are taken to have one mean free path λ, which isn't calculated. Correlations that make electrons heavier are left out."], "structure": {"cell": {"a": 3.087, "b": 3.155, "c": 8.478}, "sites": [["W", "2a", 0, 0, 0], ["Mo", "2b", 0.5, 0, 0.2891], ["B", "2a", 0, 0, 0.7043], ["B", "2b", 0.5, 0, 0.5831]], "relaxed_in": "r²SCAN", "starting_structure": "a calculated one, made by putting other elements into a structure from the Materials Project or the Crystallography Open Database and relaxing it with the learned potential PET-OMat"}, "values": {"plasma_frequency_eV": 7.06, "rms_fermi_velocity_1e5_m_per_s": 7.0, "resistivity_times_mean_free_path_1e-16_ohm_m2": 7.34, "lowest_plasma_frequency_eV": 6.27, "highest_plasma_frequency_eV": 7.82, "resistivity_times_mean_free_path_along_best_axis_1e-16_ohm_m2": 5.75, "resistivity_times_mean_free_path_along_worst_axis_1e-16_ohm_m2": 9.33}, "ground_state": {"method": "r²SCAN", "program": "dft", "energy_above_hull_meV_per_atom": 13, "magnetic_order": "none"}, "notes_on_the_results": {"notes": ["The plasma frequency is 7.82 eV along a, 7.00 along c and 6.27 along b, with a root mean square of 7.06. On their own k-mesh, these sums have 0.40 states per eV and atom at the Fermi level.", "The resistivity times λ is 5.75 × 10⁻¹⁶ Ω m² along a, 7.83 along c and 9.33 along b, with a harmonic mean of 7.34.", "The remaining notes are on the crystal's structure and ground state.", "The crystal lies 13 meV per atom above another structure of this formula, one from OQMD in space group I4_1md."]}, "run_times": {"this_property": ["r²SCAN single point with band energies, 3 runs (4 atoms, 1,080 k-points): from 9 s (bands at 288 k-points) to 11 s (bands at 320 k-points) on 4 vCPUs (AMD EPYC), summing to 31 s.", "BoltzTraP2, band interpolation and Boltzmann transport, 2 runs (4 atoms, 4 bands): 10 s (763 irreducible k-points) and 11 s (288 irreducible k-points) on 4 vCPUs (Intel Xeon).", "Together these used 3.5 vCPU-minutes."]}}